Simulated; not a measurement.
{"formula": "C8H4N2", "space_group": "P2_1/c", "property": "spin–orbit splittings at the band edges", "method": {"name": "r²SCAN with spin–orbit coupling", "program": "dft", "known_error": "In our tests on 11 semiconductors with no atom heavier than tellurium, r²SCAN's split-off energies were typically 5% under the measured ones (in Carrier and Wei, arXiv:cond-mat/0403409), while its gaps are usually too narrow, and its spin splittings have had only one test against measurement (Sakano et al., arXiv:1205.3005)."}, "notes": ["The bands, and so the gap, were made self-consistent with spin–orbit coupling, with no atom moved.", "The crystal has an inversion, which with time reversal keeps every level twofold, so no band's spins are split.", "The remaining notes are on the crystal's structure and ground state.", "In a crystal of molecules, the gap in r²SCAN+rVV10 was typically 35 to 45% narrower than by G₀W₀ in our tests."], "values": {"r²SCAN_gap_without_the_coupling_eV": 3.4, "r²SCAN_gap_with_the_coupling_eV": 3.4, "valence_top_at": "Γ", "conduction_bottom_at": "Γ", "valence_spin_splitting_meV": 0, "valence_spin_splitting_coefficient_α_eV_Å": 0, "conduction_spin_splitting_meV": 0, "conduction_spin_splitting_coefficient_α_eV_Å": 0}, "structure": {"cell": {"a": 3.744, "b": 7.087, "c": 11.609, "beta": 100.05}, "sites": [["C", "4e", -0.0115, 0.0382, 0.1176], ["C", "4e", 0.1394, 0.1329, 0.9298], ["C", "4e", 0.1276, 0.1705, 0.0475], ["C", "4e", 0.2667, 0.1559, 0.5982], ["H", "4e", -0.02, 0.0695, 0.2082], ["H", "4e", 0.2535, 0.2363, 0.878], ["N", "4e", 0.3838, 0.0165, 0.6409]], "relaxed_in": "r²SCAN+rVV10", "starting_structure": "a measured one from the Crystallography Open Database"}, "ground_state": {"method": "r²SCAN+rVV10", "program": "dft", "energy_above_hull_meV_per_atom": 314, "magnetic_order": "none"}, "notes_on_the_results": {"notes": ["Without the coupling, neither edge is a threefold level that lies clear of the other bands, so no split-off energy is given.", "The remaining notes are on the crystal's structure and ground state.", "Its volume ends 8% smaller than in the measured structure from which it began. The calculation leaves out thermal and zero-point expansion."]}, "run_times": {"this_property": ["r²SCAN single point (28 atoms, 36 k-points): 11 s on 4 vCPUs (Intel Xeon).", "r²SCAN single point (28 atoms, 150 k-points): 11 s on 16 vCPUs (Intel Xeon).", "r²SCAN single point with band energies (28 atoms, 36 k-points, bands at 98 k-points): 14 s on 16 vCPUs (Intel Xeon).", "r²SCAN single point with band energies (28 atoms, 36 k-points, bands at 5 k-points): 10 s on 4 vCPUs (Intel Xeon).", "r²SCAN+SOC single point with band energies (28 atoms, 36 k-points, with a search for the band edges over many further k-points): 6 s on 16 vCPUs (AMD EPYC).", "Together these used 9.7 vCPU-minutes."]}}